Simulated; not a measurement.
{"formula": "La2FeC", "space_group": "Immm", "property": "altermagnetism and spin splitting", "method": {"name": "r²SCAN+rVV10", "program": "dft", "known_error": "Its classing of a given order agreed with a second analysis for all 137 antiferromagnets in our tests, so it is as sure as the calculated order and structure."}, "notes": ["The remaining notes are on the crystal's structure and ground state.", "r²SCAN puts the magnetic metals Cr, Fe and Co too low in energy beside many of their compounds, so one that has been made can seem unstable, most of all where that element is among its competing phases.", "r²SCAN+rVV10 can give a metal moments that are too large, or that the real one lacks, and can choose the wrong order."], "caution": "The crystal's structure or ground state is in some doubt; see the notes after the results.", "structure": {"cell": {"a": 3.753, "b": 3.704, "c": 14.625}, "sites": [["La", "4i", 0, 0, 0.3771], ["Fe", "2a", 0, 0, 0], ["C", "2b", 0, 0.5, 0.5]], "relaxed_in": "r²SCAN+rVV10", "starting_structure": "a calculated one from the Alexandria database"}, "values": {"is_altermagnet": false, "largest_spin_moment_within_a_sphere_μB": 2.11}, "ground_state": {"method": "r²SCAN+rVV10", "program": "dft", "energy_above_hull_meV_per_atom": 24, "magnetic_order": "antiferromagnetic"}, "notes_on_the_results": {"notes": ["In the calculated order, spins are parallel out to 3.70 Å, and opposed in all of the Fe–Fe pairs at 3.75 Å and in all at 5.27 Å. The real crystal's pattern can be another.", "It isn't an altermagnet, since a translation takes one spin's atoms to the other's, which makes the two spins' bands the same at every k-point. None of the orders that were searched is one.", "The remaining notes are on the crystal's structure and ground state.", "In its magnetic order, a distortion strains the crystal by up to 0.5% and shifts atoms by up to 0.02 Å, which is averaged out in the structure that is given."]}}